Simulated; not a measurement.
{"formula": "ZrB2", "space_group": "P6/mmm", "property": "relaxed structure and ground state", "method": {"name": "MS2", "program": "VASP 6.6.1", "in_general": "The crystal is relaxed with density functional theory in VASP, a plane-wave PAW code, using MS2, a meta-GGA functional, with spin. DFT starts from a learned potential's guess (PET-MAD or PET-OMat) where that lies near the starting structure, and from the starting structure too where the guess goes far. A few collinear magnetic orders are tried wherever a moment survives, and the relaxation keeps the starting symmetry unless such an order lowers it. All this is at 0 K, for perfectly ordered crystals, without zero-point energy, spin–orbit coupling, a Hubbard U or long-range dispersion forces. VASP gives the energies, forces and stresses, and our own optimiser moves the atoms and the cell, with the stress corrected for the finite cutoff. In our tests, runs on one structure settled in states up to 0.17 eV per atom apart, and volumes were up to 8% too small."}, "structure": {"cell": {"a": 3.148, "c": 3.556}, "sites": [["Zr", "1a", 0, 0, 0], ["B", "2d", "1/3", "2/3", 0.5]], "relaxed_in": "MS2", "starting_structure": "a measured one from the Crystallography Open Database", "before_relaxation": {"space_group": "P6/mmm", "cell": {"a": 3.165, "c": 3.52}, "sites": [["Zr", "1a", 0, 0, 0], ["B", "2d", "1/3", "2/3", 0.5]]}}, "values": {"volume_Å3_per_atom": 10.17, "density_g_per_cm3": 6.14, "formation_energy_eV_per_atom": -1.03, "band_gap_eV": 0.0, "magnetic_order": "none"}, "measured": ["Measured at an unlisted temperature: a = 3.165 Å and c = 3.520 Å (Inorganic Materials (USSR) 8, 669, 1972; COD 1510856). The relaxed volume is 0.1% smaller."], "notes_on_the_results": {"notes": ["Relaxed ZrB₂: space group P6/mmm, 3 atoms in the primitive cell, 10.17 Å³ per atom, 6.14 g/cm³", "Neighbours: Zr has 12 B at 2.54 Å and 8 Zr (6 at 3.15 and 2 at 3.56 Å). B has 3 B at 1.82 Å and 6 Zr at 2.54 Å.", "Formation energy: −1.030 eV per atom, from hcp Zr (space group P6_3/mmc) and α-rhombohedral B (space group R-3m).", "Magnetism: no moments. No lower state came from starting with parallel spins.", "Band gap (MS2): none, so it is a metal. Its electrons could fill whole bands, but these overlap the next by at least 1.48 eV. The density of states at the Fermi level, averaged over about 0.1 eV, is 0.09 per eV per atom."]}, "run_times": {"this_calculation": ["VASP, MS2 single point, 3 runs (3 atoms, light settings): from 20 s (900 k-points) to 39 s (900 k-points, spin-polarised) on 4 vCPUs (AMD EPYC), summing to 84 s.", "The learned potential PET-OMat, finite-difference Hessian to precondition DFT's relaxation, 2 runs (3 atoms): 9 to 11 s each on 4 vCPUs (AMD EPYC).", "VASP, MS2 relaxation, 2 runs (3 atoms, 3 steps): 51 s (900 k-points) and 1.9 min (4,335 k-points) on 4 vCPUs (AMD EPYC).", "VASP, MS2 single point with band energies (3 atoms, 1,617 k-points, bands at 288 k-points): 64 s on 4 vCPUs (AMD EPYC).", "Together these used 22 vCPU-minutes."]}}